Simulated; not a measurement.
{"reaction": "Hf(NHiPr)(NMe2)3 → HfH(NMe2)3 + HN=CMe2", "what": "β-Hydride elimination from NHiPr in tris(dimethylamido)(isopropylamido)hafnium, in the gas", "ligands": {"NHiPr": "isopropylamido", "NMe2": "dimethylamido"}, "about": "Each species is calculated as one uncharged molecule in vacuum, in its lowest form found, whatever its form in a real solid, liquid or vapour. Molecules are chosen to fill series, and some have never been made.", "series": ["β-Hydride elimination from NHiPr in M(NHiPr)(NMe2)3, in the gas", "β-Hydride elimination from X in Hf(NMe2)3X, in the gas"], "method": {"program": "The DFT code, in Gaussian basis sets, with all electrons and scalar relativity (X2C).", "structures": "Shapes, conformers and spins were searched with the learned potential OrbMol-v2. The lowest few of each spin were then relaxed in PBE0-D3(BJ), which also gave the harmonic vibrations. That used x2c-TZVPPall on C and H, and the energies' basis on other atoms.", "energies": "Single points on those structures, each with a search for lower electronic states, in x2c-TZVPPall (quadruple zeta from K on) with added diffuse functions, and with no counterpoise correction. Open shells are unrestricted, and so is a singlet where that lowers it. Each species has the spin that is lowest in ωB97M-V, which is the main method. ωB97M(2) is a double hybrid.", "CCSD(T)": "On restricted Hartree–Fock orbitals, in x2c-TZVPPall, plus MP2's change on going to x2c-QZVPPall with added diffuse functions. Hf to Hg instead have cc-pwCVTZ-PP and cc-pwCVQZ-PP, with core potentials. The valence is correlated, with any shells just under it, and the rest is frozen. It isn't extrapolated to a complete basis.", "thermal_terms": "An ideal gas at 1 bar, of rigid rotors with PBE0-D3(BJ)'s unscaled harmonic vibrations. The entropy of modes under about 100 cm⁻¹ is damped by Grimme's formula. Only one conformer counts, so entropies and free energies of floppy molecules are rough. All the methods share these terms, and the spin–orbit shift.", "charges_and_bond_orders": "Intrinsic charges and spin populations come from the DFT code's own form of intrinsic atomic orbitals, and bond orders are Wiberg–Mayer indices in similar orbitals.", "spin_orbit_coupling": "Its shift is that of self-consistent two-component PBE0, in a triple-zeta basis with spin–orbit core potentials on heavy atoms. A light degenerate radical has its first-order lowering instead, and a free F, Cl or Br atom has its hydride's shift plus that lowering (an atom's from the DFT code's built-in PBE atom)."}, "check_against_measurements": "This kind of step is unchecked, as the check had no such case. On 16 measured enthalpies of reductive elimination (of H2, CH4, SiH4 or a halogen, mostly from groups 13 and 14), ωB97M-V is off by a mean of 11 kJ/mol (3.7%), and passes the marks that were set beforehand.", "check_of_the_search": "Of 139 random reactions that were searched again, with 2.5 times the effort and other random starts, 0 of 263 species and 2 of 32 saddles came out over 4 kJ/mol lower. The largest fall in a barrier was 41 kJ/mol (13%). The reaction enthalpies moved by a mean of 0.1 kJ/mol (0.04%). That leaves out 1 whose repeat hadn't ended.", "products_less_reactants": {"enthalpy_at_298_K_kJ_per_mol": {"ωB97M-V": 172.4, "PBE0-D3(BJ)": 179.5, "r²SCAN-D4": 174.2, "ωB97M(2)": 176.3, "CCSD(T)": 177.6}, "agreement": "The 5 values agree on its sign. They span 7 kJ/mol, or 4% of ωB97M-V's.", "its_parts_kJ_per_mol": {"ωB97M-V electronic energy": 189.7, "spin–orbit shift": -0.1, "PBE0-D3(BJ) zero-point energy": -17.6, "heating to 298 K": 0.4}, "PBE0-D3(BJ)_entropy_at_298_K_J_per_mol_K": 177, "ωB97M-V_Gibbs_energy_at_1_bar_kJ_per_mol": {"298 K": 120, "500 K": 82, "700 K": 43}, "D3(BJ)_dispersion's_part_of_PBE0's_value_kJ_per_mol": 20.8}, "barrier": {"path": "One step, in the reactant's spin, in which a hydrogen moves from the ligand's β carbon to the centre, through a four-membered ring. No other mechanism was searched, and one may be faster.", "search": "It's the lowest found in 40 tries with the learned potential OrbMol-v2, refined in PBE0-D3(BJ). It was followed downhill to both sides in PBE0-D3(BJ) too.", "check_against_measurements": "This reaction counts as unchecked, as the check had too few cases like it. A check on 9 measured activation energies (of β-hydride elimination from alkyls of B, Al and Ga, and of the decay of SiH4, Si2H6 and GeH4) missed its marks, as only 5 gave a saddle in PBE0. With ωB97M-V added for such saddles, 9 of the same cases give one, and ωB97M-V is off by a mean of 10 kJ/mol (6.3%), and most on Si2H6, whose saddle lies under its products. Its changes between like molecules are 83% off, and too few are clear for a verdict.", "notes": ["In enthalpy the saddle lies below the separate products, so parting those takes more than this barrier."], "from_the_separate_reactants_to_the_saddle_without_tunnelling": {"enthalpy_at_298_K_kJ_per_mol": {"ωB97M-V": 143.1, "PBE0-D3(BJ)": 150.4, "r²SCAN-D4": 142.5, "ωB97M(2)": 145.8, "CCSD(T)": 149.5}, "agreement": "The 5 values agree on its sign. They span 8 kJ/mol, or 6% of ωB97M-V's.", "its_parts_kJ_per_mol": {"ωB97M-V electronic energy": 157.6, "spin–orbit shift": 0.2, "PBE0-D3(BJ) zero-point energy": -12.6, "heating to 298 K": -2.0}, "PBE0-D3(BJ)_entropy_at_298_K_J_per_mol_K": -18, "ωB97M-V_Gibbs_energy_at_1_bar_kJ_per_mol": {"298 K": 149, "500 K": 151, "700 K": 152}, "D3(BJ)_dispersion's_part_of_PBE0's_value_kJ_per_mol": -2.9}, "saddle_in_PBE0-D3(BJ)": {"imaginary_wavenumber_cm⁻¹": 154, "breaking": [{"bond": "C–H", "length_Å": 2.078, "order": 0.13}, {"bond": "Hf–N", "length_Å": 2.321, "order": 0.4}], "forming": [{"bond": "Hf–H", "length_Å": 1.937, "order": 0.56}], "moving_hydrogen's_intrinsic_charge_e": -0.36, "centre's_intrinsic_charge_e": 1.31, "atoms_Å": "Hf 0.000 0.000 0.000; C 2.062 0.796 -2.566; C 0.909 -0.152 -2.653; C 0.099 -0.096 -3.908; N 0.856 -1.153 -1.823; H 2.510 0.778 -1.574; H 1.762 1.810 -2.821; H 2.813 0.465 -3.293; H -0.295 1.130 -1.546; H -0.792 -0.718 -3.838; H 0.719 -0.458 -4.735; H -0.194 0.928 -4.133; H 0.121 -1.806 -2.087; C 2.780 -0.900 0.996; N 1.797 0.154 0.972; C 2.214 1.274 1.778; H 3.757 -0.549 0.631; H 2.940 -1.291 2.012; H 2.480 -1.733 0.357; H 1.466 2.068 1.755; H 2.374 0.987 2.828; H 3.164 1.698 1.417; C -0.596 -3.009 0.457; N -1.138 -1.679 0.356; C -2.552 -1.669 0.637; H 0.479 -3.017 0.255; H -0.744 -3.440 1.459; H -1.068 -3.703 -0.258; H -2.772 -2.062 1.642; H -2.950 -0.654 0.579; H -3.115 -2.291 -0.076; C -1.819 2.636 0.493; N -1.122 1.447 0.891; C -1.262 1.195 2.308; H -1.441 3.526 1.019; H -1.701 2.798 -0.577; H -2.896 2.572 0.718; H -0.728 0.283 2.605; H -2.314 1.058 2.600; H -0.855 2.016 2.916"}}, "rates": {"method": "Transition-state theory for this one path, with no tunnelling or recrossing. It's capped where the step or its reverse would outrun the collisions of hard spheres 5 Å across. It's the forward rate alone, in the high-pressure limit, so a small molecule at a reactor's pressure can be far slower, and a surface far faster. The rates aren't checked against measurements, and an error of 10 kJ/mol changes one 8-fold at 300 °C. The methods share their entropies, whose error can be tenfold too, and isn't in the spread.", "200 °C": {"log10_of_the_rate_per_s": {"ωB97M-V": -3.6, "PBE0-D3(BJ)": -4.4, "r²SCAN-D4": -3.5, "ωB97M(2)": -3.9, "CCSD(T)": -4.3}, "spread_across_methods_in_powers_of_ten": 0.9, "in_ωB97M-V": {"set_by": "the saddle", "ΔH_kJ_per_mol": 143, "log10_of_the_prefactor_of_exp(−ΔH/RT)_per_s": 12.1}}, "300 °C": {"log10_of_the_rate_per_s": {"ωB97M-V": -0.7, "PBE0-D3(BJ)": -1.4, "r²SCAN-D4": -0.7, "ωB97M(2)": -1.0, "CCSD(T)": -1.3}, "spread_across_methods_in_powers_of_ten": 0.7, "in_ωB97M-V": {"set_by": "the saddle", "ΔH_kJ_per_mol": 142, "log10_of_the_prefactor_of_exp(−ΔH/RT)_per_s": 12.3}}, "400 °C": {"log10_of_the_rate_per_s": {"ωB97M-V": 1.3, "PBE0-D3(BJ)": 0.8, "r²SCAN-D4": 1.4, "ωB97M(2)": 1.1, "CCSD(T)": 0.8}, "spread_across_methods_in_powers_of_ten": 0.6, "in_ωB97M-V": {"set_by": "the saddle", "ΔH_kJ_per_mol": 142, "log10_of_the_prefactor_of_exp(−ΔH/RT)_per_s": 12.4}}}, "species": [{"species": "Hf(NHiPr)(NMe2)3", "name": "tris(dimethylamido)(isopropylamido)hafnium", "formula": "C9H26HfN4", "spin": "singlet", "starts_relaxed": {"by the learned potential": 44, "by DFT, until clearly higher": 2}, "in_PBE0-D3(BJ)": {"bonds_to_the_centre": [{"ligand": "NHiPr", "count": 1, "distances_Å": {"Hf–N": 2.041}, "bond_order": 1.0, "relaxed_force_constant_N_per_m": 290, "ligand's_intrinsic_charge_e": -0.34}, {"ligand": "NMe2", "count": 1, "distances_Å": {"Hf–N": 2.048}, "bond_order": 0.91, "relaxed_force_constant_N_per_m": 288, "ligand's_intrinsic_charge_e": -0.37}, {"ligand": "NMe2", "count": 2, "distances_Å": {"Hf–N": 2.033}, "bond_order": 0.97, "relaxed_force_constant_N_per_m": 294, "ligand's_intrinsic_charge_e": -0.33}], "angles_degrees": {"N–Hf–N": [106, 107, 109, 110, 111, 113]}, "centre's_charge_e": {"intrinsic": 1.37, "Bader": 2.45}, "dipole_moment_D": 0.33, "highest_filled_level_eV": -5.71, "orbital_gap_eV": 5.4, "zero_point_energy_kJ_per_mol": 927.9, "entropy_at_298_K_J_per_mol_K": 650, "strongest_harmonic_infrared_bands_[cm⁻¹,km/mol]": [[988, 347], [1214, 212], [1291, 215], [2960, 437], [2967, 355]], "atoms_Å": "Hf 0.000 0.000 0.000; C 1.576 1.861 -2.400; C 0.639 0.858 -3.049; C 1.415 -0.114 -3.929; N -0.129 0.167 -2.030; H 1.021 2.572 -1.783; H 2.129 2.425 -3.152; H 2.300 1.344 -1.763; H -0.050 1.420 -3.697; H 0.743 -0.839 -4.394; H 2.141 -0.664 -3.325; H 1.950 0.409 -4.726; H -0.820 -0.435 -2.466; C 2.758 -1.152 0.861; N 1.931 0.013 0.681; C 2.624 1.219 1.056; H 3.663 -1.113 0.235; H 3.092 -1.260 1.904; H 2.217 -2.065 0.599; H 1.979 2.094 0.939; H 2.956 1.190 2.105; H 3.521 1.388 0.440; C -0.465 -2.959 -0.121; N -0.931 -1.739 0.490; C -2.010 -1.968 1.415; H 0.331 -2.757 -0.848; H -0.062 -3.668 0.618; H -1.269 -3.476 -0.666; H -1.711 -2.638 2.235; H -2.344 -1.028 1.857; H -2.878 -2.430 0.922; C -1.717 2.647 0.260; N -0.955 1.577 0.847; C -0.847 1.698 2.281; H -1.267 3.630 0.472; H -1.769 2.527 -0.823; H -2.746 2.676 0.647; H -0.240 0.886 2.699; H -1.829 1.659 2.774; H -0.368 2.643 2.579"}}, {"species": "HfH(NMe2)3", "name": "tris(dimethylamido)hydridohafnium", "formula": "C6H19HfN3", "spin": "singlet", "starts_relaxed": {"by the learned potential": 32, "by DFT, until clearly higher": 1}, "in_PBE0-D3(BJ)": {"bonds_to_the_centre": [{"ligand": "H", "count": 1, "distances_Å": {"Hf–H": 1.872}, "bond_order": 0.78, "relaxed_force_constant_N_per_m": 151, "ligand's_intrinsic_charge_e": -0.39}, {"ligand": "NMe2", "count": 3, "distances_Å": {"Hf–N": 2.015}, "bond_order": 1.02, "relaxed_force_constant_N_per_m": 317, "ligand's_intrinsic_charge_e": -0.29}], "angles_degrees": {"H–Hf–N": [107, 108], "N–Hf–N": [111, 112]}, "centre's_charge_e": {"intrinsic": 1.27, "Bader": 2.35}, "dipole_moment_D": 2.06, "highest_filled_level_eV": -6.21, "orbital_gap_eV": 5.93, "zero_point_energy_kJ_per_mol": 656.1, "entropy_at_298_K_J_per_mol_K": 531, "strongest_harmonic_infrared_bands_[cm⁻¹,km/mol]": [[561, 232], [981, 352], [1633, 328], [2972, 527], [3013, 228]], "atoms_Å": "Hf 0.000 0.000 0.000; H -0.229 1.854 0.106; C -0.241 -0.043 -2.903; N 0.678 -0.415 -1.851; C 1.890 -1.005 -2.351; H 0.199 0.689 -3.593; H -0.562 -0.912 -3.495; H -1.146 0.421 -2.488; H 2.434 -0.319 -3.015; H 2.555 -1.274 -1.528; H 1.687 -1.920 -2.926; C 2.643 0.070 1.224; N 1.340 -0.526 1.411; C 1.273 -1.369 2.574; H 3.426 -0.688 1.081; H 2.934 0.696 2.078; H 2.654 0.721 0.340; H 0.275 -1.800 2.680; H 1.499 -0.811 3.494; H 1.990 -2.200 2.515; C -2.663 -1.676 -0.461; N -1.797 -0.849 0.334; C -2.336 -0.572 1.646; H -3.644 -1.207 -0.619; H -2.843 -2.650 0.015; H -2.220 -1.865 -1.441; H -1.659 0.076 2.220; H -3.300 -0.049 1.592; H -2.484 -1.489 2.233"}}, {"species": "HN=CMe2", "name": "2-propanimine", "formula": "C3H7N", "smiles": "CC(C)=N", "spin": "singlet"}], "run_times": ["search over shapes, conformers and spins, with the learned potential OrbMol-v2, 3 runs (11 to 40 atoms): 27 to 742 s each on 4 vCPUs (AMD EPYC).", "PBE0-D3(BJ) relaxations and vibrations, in the DFT code, 2 runs (29 to 40 atoms): 204 to 1,164 s each on 16 vCPUs (AMD EPYC).", "single points in four functionals, with PBE0's charges and bond orders, in the DFT code, 3 runs (29 to 40 atoms): 120 to 369 s each on 16 vCPUs (AMD EPYC).", "PBE0-D3(BJ) relaxations and vibrations, in the DFT code (11 atoms): 34 s on 4 vCPUs (AMD EPYC).", "single points in four functionals, with PBE0's charges and bond orders, in the DFT code (11 atoms): 56 s on 4 vCPUs (AMD EPYC).", "PBE0 single points without and with spin–orbit coupling, in the DFT code, 2 runs (40 atoms): 50 to 55 s each on 16 vCPUs (AMD EPYC).", "CCSD(T) in a triple-zeta basis, and MP2 in a quadruple-zeta one, in the DFT code, 3 runs (29 to 40 atoms): 48 to 129 s each on one H200.", "PBE0 single points without and with spin–orbit coupling, in the DFT code (29 atoms): 20 s on 8 vCPUs (AMD EPYC).", "PBE0 single points without and with spin–orbit coupling, in the DFT code (11 atoms): 6 s on 4 vCPUs (AMD EPYC).", "CCSD(T) in a triple-zeta basis, and MP2 in a quadruple-zeta one, in the DFT code (11 atoms): 25 s on 8 vCPUs (AMD EPYC).", "search for the saddle point, with the learned potential OrbMol-v2 (40 atoms): 2,299 s on 4 vCPUs (AMD EPYC).", "PBE0-D3(BJ) saddle search and vibrations, in the DFT code (40 atoms): 2,239 s on 16 vCPUs (AMD EPYC)."]}